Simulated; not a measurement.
{"formula": "TiTa5Mo4", "space_group": "P4/mmm", "property": "magnetic moments under pressure", "method": {"name": "r²SCAN, from cells of slightly less and more volume with the shape and atoms relaxed, at 0 K", "program": "dft", "known_error": "In our tests of r²SCAN on three strongly magnetic metals, the net moment's fall with pressure was within 12% of the measured one in two of them, but three times too small in YFe₂, and in 29 crystals whose d ln m/d ln V was 1 or more, another meta-GGA found no magnetic order in half, and typically differed by a factor of two in the rest."}, "notes": ["The values leave out spin–orbit coupling."], "caution": "The crystal's structure or ground state is in some doubt; see the notes after the results.", "structure": {"cell": {"a": 3.224, "c": 16.192}, "sites": [["Ti", "1a", 0, 0, 0], ["Ta", "1d", 0.5, 0.5, 0.5], ["Ta", "2h", 0.5, 0.5, 0.1073], ["Ta", "2h", 0.5, 0.5, 0.3023], ["Mo", "2g", 0, 0, 0.2012], ["Mo", "2g", 0, 0, 0.4011]], "relaxed_in": "r²SCAN", "starting_structure": "a calculated one from the Alexandria database"}, "values": {"log_moment_slope_with_log_volume": 10.5, "hydrostatic_bulk_modulus_GPa": 207}, "ground_state": {"method": "r²SCAN", "program": "dft", "energy_above_hull_meV_per_atom": 31, "magnetic_order": "antiferromagnetic", "kind_of_order_is_decided_in_this_method": false}, "notes_on_the_results": {"notes": ["With 2% less and more volume (steps of 0.02 in ln V), and the shape and atoms relaxed, in the same magnetic order, the pressure changes by +4.31 and −3.99 GPa, which is a bulk modulus of 207 GPa. Each 1% of volume changes a by 0.32% and c by 0.36%.", "The integral of the spin density's size, which is 0.11 μB per atom, changes by −24.86% when squeezed and by +17.01% when stretched, so d ln m/d ln V is 10.47.", "The remaining notes are on the crystal's structure and ground state.", "The magnetic order is undecided, since the lowest states are too close to rank with confidence. DFT often gives a metal weak moments that the real one lacks, so this one's may not be real."]}, "run_times": {"this_property": ["r²SCAN relaxation in a fixed cell, 7 runs (20 atoms, 256 k-points, spin-polarised): from 46 s to 76 s (both of those: 4 steps) on 16 vCPUs (AMD EPYC), summing to 7.6 min."]}}